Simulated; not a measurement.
{"formula": "Cu6AuGe", "space_group": "P-6m2", "property": "orbital make-up of the electronic states", "method": {"name": "r²SCAN, with Löwdin's projections of the states", "program": "our DFT code", "known_error": "In our tests on 61 crystals, our DFT code and VASP agreed within 0.05 eV on a centre and 1 point on a share nine times in ten, but another choice of orbitals often changes a share by 10 to 60% of itself, and typically moves a centre by 0.1 eV, or by 0.3 for an early metal's d and 0.7 for a metal's p."}, "notes": ["Our DFT code projects the states on free atoms' orbitals, made orthogonal by Löwdin's method, and our own script averages over energy, so counts and shares are approximate.", "A shell's centre is the mean energy of the middle 80% of its filled states, over all its element's atoms, and its marks are the means around their 10% and 90% points. Its count includes its share of the bonds, so a formally empty shell has one too.", "Energies are from the Fermi level, and states are counted down to −12 eV, or −17 for Ge 4s and Ge 4p. A shell may have gaps between its marks, so its centre is a mean and needn't be a level. Weight in a distant band can pull a mark far out, and the centre too.", "Densities of states are of both spins, and are converged to about 5%, except beside narrow peaks and in dips. Those at the Fermi level are averaged over about 0.1 eV, so beside a steep edge they take in its tail.", "These states are calculated without spin–orbit coupling, which would split Au 5d."], "caution": "Some of these results are doubtful; see the notes after them.", "structure": {"cell": {"a": 5.254, "c": 4.263}, "sites": [["Cu", "3j", 0.5016, 0.4984, 0], ["Cu", "3k", 0.827, 0.173, 0.5], ["Au", "1a", 0, 0, 0], ["Ge", "1d", "1/3", "2/3", 0.5]], "relaxed_in": "r²SCAN", "starting_structure": "a calculated one from the Alexandria database"}, "values": {"filled_shells": {"Cu 3d": {"electrons_per_atom": 9.8, "centre_eV": -3.11, "lower_mark_eV": -4.7, "upper_mark_eV": -2.0}, "Au 5d": {"electrons_per_atom": 9.7, "centre_eV": -5.28, "lower_mark_eV": -6.5, "upper_mark_eV": -2.4}, "Ge 4s": {"electrons_per_atom": 1.6, "centre_eV": -8.97, "lower_mark_eV": -11.1, "upper_mark_eV": -1.8}, "Ge 4p": {"electrons_per_atom": 3.4, "centre_eV": -4.22, "lower_mark_eV": -7.3, "upper_mark_eV": -0.7}}, "states_at_the_fermi_level_per_eV_per_atom": 0.3, "mean_states_per_eV_per_atom_in_ranges_from_the_fermi_level": {"−1.5 to 0 eV": 0.35, "−0.3 to 0 eV": 0.27, "0 to 0.3 eV": 0.3, "0 to 1.5 eV": 0.27}, "shares_at_the_fermi_level_percent": {"Cu 3d": 27, "Ge 4p": 20, "Au 5d": 3, "Ge 4s": 3, "the rest": 46}, "states_at_the_fermi_level_per_eV_per_atom_of_its_element": {"Cu 3d": 0.11, "Au 5d": 0.083, "Ge 4s": 0.083, "Ge 4p": 0.48}}, "ground_state": {"method": "r²SCAN", "program": "our DFT code", "energy_above_hull_meV_per_atom": 13, "magnetic_order": "none"}, "notes_on_the_results": {"notes": ["Within 1.5 eV of the Fermi level the density of states, per eV and atom and averaged over about 0.1 eV, is highest (0.52) at the lower end of that range. Within 1.5 eV of the Fermi level it is lowest (0.23) at +1.40 eV.", "The rest of the states lies in shells that aren't named, such as most elements' outer s, or in no orbital, as between the atoms. At the Fermi level it is so large that the named shells are a poor description. Most metals' empty p shells aren't projected on, so their neighbours' counts and shares take in part of that weight."]}, "run_times": {"this_property": ["Our DFT code, r²SCAN single point with density of states (8 atoms, 8×8×8 k-mesh, 3,600-point k-mesh for the density of states): 87 s on 4 vCPUs (AMD EPYC)."]}}